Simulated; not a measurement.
{"formula": "CsLaZnTe3", "space_group": "Cmcm", "property": "band gap under pressure", "method": {"name": "r²SCAN+rVV10, from cells of slightly less and more volume with the shape and atoms relaxed, at 0 K", "program": "dft", "known_error": "In our tests of r²SCAN on nine mostly stiff crystals without moments, the gap's dE/d ln V was on average 1.0 eV from the measured one and its dE/dP 7 meV per GPa, though a soft crystal's error per GPa can be many times that."}, "notes": ["The slopes leave out spin–orbit coupling, which can change them.", "The remaining notes are on the crystal's structure and ground state.", "The gap in r²SCAN+rVV10 is typically 20 to 30% too narrow, by our tests.", "With spin–orbit coupling a gap in r²SCAN+rVV10 is usually too narrow, so it needn't be nearer the real one than the gap without."], "caution": "Some of these results are doubtful; see the notes after them.", "structure": {"cell": {"a": 4.548, "b": 16.606, "c": 12.138}, "sites": [["Cs", "4c", 0, 0.2582, 0.25], ["La", "4a", 0, 0, 0], ["Zn", "4c", 0, 0.5414, 0.25], ["Te", "4c", 0, 0.9426, 0.25], ["Te", "8f", 0, 0.3723, 0.5671]], "relaxed_in": "r²SCAN+rVV10", "starting_structure": "a measured one from the Crystallography Open Database"}, "values": {"gap_slope_with_pressure_meV_per_GPa": null, "gap_slope_with_log_volume_eV": null, "least_direct_gap_slope_with_log_volume_eV": 0.44, "hydrostatic_bulk_modulus_GPa": 19.0}, "ground_state": {"method": "r²SCAN+rVV10", "program": "dft", "energy_above_hull_meV_per_atom": 0, "band_gap_eV": 1.93, "band_gap_with_spin_orbit_eV": 1.74, "magnetic_order": "none"}, "notes_on_the_results": {"notes": ["With 2% less and more volume (steps of 0.02 in ln V), and the shape and atoms relaxed, the pressure changes by +0.40 and −0.37 GPa, which is a bulk modulus of 19.0 GPa. Each 1% of volume changes a by 0.20%, b by 0.60% and c by 0.20%.", "The r²SCAN+rVV10 gap changes by −23 meV when squeezed and by +7 meV when stretched. Those make no single slope, as the bottom of the conduction bands moves to another k-point when squeezed. The squeezed side alone gives a dE/d ln V of 1.13 eV and the stretched side 0.37, and neither counts as a result.", "The least direct gap changes by −10 meV when squeezed and by +7 meV when stretched, so its dE/d ln V is 0.44 eV and its dE/dP is −23.2 meV per GPa.", "A slope of under 1 eV in the volume is within the method's error, so even its sign is unsure."]}, "run_times": {"this_property": ["r²SCAN+rVV10 relaxation in a fixed cell, 6 runs (12 atoms, 96 k-points): from 14 s (1 step) to 41 s (5 steps) on 16 vCPUs (AMD EPYC), summing to 2.5 min.", "r²SCAN+rVV10 single point with band energies (12 atoms, 24 k-points, bands at 54 k-points): 16 s on 16 vCPUs (AMD EPYC).", "r²SCAN+rVV10 single point with band energies, 2 runs (12 atoms, 24 k-points, bands at 21 k-points): 17 to 18 s each on 4 vCPUs (AMD EPYC).", "Together these used 46 vCPU-minutes."]}}